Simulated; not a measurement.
{"formula": "Sr3MgIrO6", "space_group": "R-3c", "property": "surface energy and work function", "of": {"face": "(1 0 -1 1)", "terminations": ["Sr, with O at 0.14 Å beneath it as cut", "O, with SrMg at 0.26 Å beneath it as cut"]}, "method": {"name": "r²SCAN on a slab", "program": "dft", "known_error": "In our r²SCAN tests on four faces of Fe and Ni, work functions were 0.25 to 1.0 eV too low, and Fe's mean surface energy matched measurement; other magnets' are untested."}, "notes": ["The slab was started in the crystal's magnetic order, and no other was tried at the face.", "The surface stress is rough: in our test on one face of a metal, it went from 0.8 to 1.9 N/m with the mesh and the thickness.", "The moments are sizes, for each element's outermost atoms, however deep those lie. Each is within a sphere whose radius is about 0.4 of its atom's shortest bond, so a change in that bond at the face changes the value by that alone.", "The cut breaks 22.6 Sr–O (2.46 to 2.74 Å), 4.5 Mg–O (2.19 Å) and 2.3 Ir–O (2.06 Å) bonds per nm², for the two new faces together.", "The slab's two sides differ, so its energy and stress are their means, and any pair of numbers is in the order of the terminations.", "The slab is bare and stoichiometric. A learned potential (PET-OMat) chose its cut and starting positions, from which r²SCAN relaxed it, with its middle held. A reconstruction may have been missed, and no other thickness was tried.", "The values leave out spin–orbit coupling.", "The remaining notes are on the crystal's structure and ground state.", "The ground state's two gaps alone don't show whether spin–orbit coupling has inverted the bands.", "The magnetic orders were compared without spin–orbit coupling, which is strong on Ir, and can change which is lowest.", "r²SCAN can choose the wrong magnetic order, or give one to a crystal that really has none."], "caution": "The crystal's structure or ground state is in some doubt; see the notes after the results.", "values": {"mean_surface_energy_J_per_m2": 1.26, "work_function_eV": [3.01, 2.97], "mean_tensile_surface_stress_averaged_over_directions_N_per_m": 0.5, "outer_atoms_move_out_from_slab_middle_A": [{"Sr": -0.21}, {"O": -0.15}], "moment_within_spheres_of_topmost_atoms_μB": [{"Ir": 0.42}, {"Ir": 0.44}], "their_moment_within_spheres_in_the_crystal_μB": [{"Ir": 0.47}, {"Ir": 0.47}]}, "structure": {"cell": {"a": 9.643, "c": 11.096}, "sites": [["Sr", "18e", 0.3649, 0, 0.25], ["Mg", "6a", 0, 0, 0.25], ["Ir", "6b", 0, 0, 0], ["O", "36f", 0.0205, 0.1718, 0.3847]], "relaxed_in": "r²SCAN", "starting_structure": "a calculated one from the Materials Project", "slab": {"atoms": 44, "thickness_A": 13.5, "surface_cell": {"a": 6.65, "b": 6.65, "gamma": 92.7}}}, "ground_state": {"method": "r²SCAN", "program": "dft", "energy_above_hull_meV_per_atom": 0, "magnetic_order": "ferromagnetic", "kind_of_order_is_decided_in_this_method": false}, "notes_on_the_results": {"notes": ["The slab has a gap of 0.18 eV, at whose middle the Fermi level is taken.", "The remaining notes are on the crystal's structure and ground state.", "The magnetic order is undecided, since the lowest states are too close to rank with confidence.", "A distortion to a lower symmetry strains the crystal by up to 1.1% and shifts atoms by up to 0.05 Å, which is averaged out in the structure that is given.", "Without a U, the gap in r²SCAN of a compound with moments on an open d shell can be several times too narrow."]}, "run_times": {"this_property": ["The learned potential PET-OMat, first guess at the structure, which DFT may not use (22 atoms): 7 s on 4 vCPUs (AMD EPYC).", "The learned potential PET-OMat, screening and relaxations of candidate slabs, 4 runs: from 64 s (at most 96 atoms, 1 face) to 7.2 min (at most 96 atoms, 10 faces) on 16 vCPUs, summing to 14 min.", "r²SCAN relaxation in a fixed cell, 3 runs (spin-polarised, cell with vacuum): from 5.2 min (44 atoms, 36 k-points, 7 steps) to 15 min (66 atoms, 24 k-points, 12 steps) on 16 vCPUs (AMD EPYC), summing to 27 min.", "r²SCAN single point, 6 runs (spin-polarised): from 97 s (22 atoms, 810 k-points) to 9.8 min (66 atoms, 54 k-points, cell with vacuum) on 16 vCPUs (AMD EPYC), summing to 26 min.", "r²SCAN single point with band energies, 3 runs (spin-polarised, cell with vacuum): from 4.6 min to 13 min (both of those: 66 atoms, 54 k-points, bands at 17 k-points) on 16 vCPUs (AMD EPYC), summing to 25 min.", "Together these used 25 vCPU-hours.", "These runs were for 3 cuts of its faces together."]}}